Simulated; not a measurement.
{"formula": "Zn12InGa7", "space_group": "R-3m", "property": "relaxed structure and formation energy", "method": {"name": "r²SCAN", "program": "dft", "known_error": "On alloys and other crystals with few anions or none in our tests, it missed measured formation enthalpies by 0.05 eV per atom and volumes by 1.5% on average. Its competing phases and elements may have used any of our builds. Put on one zero, their energies agreed within 0.13 meV per atom in nine of ten, but about one magnetic run in fifty ended in another state."}, "notes": ["A learned potential took the relaxation's first steps, and DFT finished it. No distortion of lower symmetry was looked for, except any that an order of spins or orbitals brings, so the crystal may be unstable against one.", "The hull is built from a list of measured and predicted phases of these elements, in the same method. Most of those were relaxed by a learned potential and then loosely by DFT, which in a few left the potential's cell as it was.", "The states at the Fermi level are averaged over about 0.1 eV.", "A label such as Zn1 counts that element's sites, in the structure's order.", "The formation energy is relative to hcp Zn, tetragonal In and α-Ga.", "Our list of phases has no other structure of this formula, so none was compared."], "structure": {"cell": {"a": 13.71, "c": 6.283}, "sites": [["Zn", "18f", 0.2628, 0, 0], ["Zn", "18h", 0.1131, 0.8869, 0.2827], ["In", "3a", 0, 0, 0], ["Ga", "3b", 0, 0, 0.5], ["Ga", "18h", 0.1137, 0.8863, 0.6912]], "relaxed_in": "r²SCAN", "before_relaxation": {"source": "a calculated one from the Alexandria database", "space_group": "R-3m", "cell": {"a": 13.923, "c": 6.429}, "sites": [["Zn", "18f", 0.267, 0, 0], ["Zn", "18h", 0.1126, 0.8874, 0.2755], ["In", "3a", 0, 0, 0], ["Ga", "3b", 0, 0, 0.5], ["Ga", "18h", 0.1146, 0.8854, 0.6875]]}}, "values": {"formation_energy_eV_per_atom": 0.138, "energy_above_hull_meV_per_atom": 139, "cohesive_energy_eV_per_atom": 1.86, "band_gap_eV": 0.0, "states_at_fermi_level_per_eV_per_atom": 0.31, "unenhanced_sommerfeld_coefficient_mJ_per_K2_per_mol_of_atoms": 0.72, "density_g_per_cm3": 6.76, "volume_Å3_per_atom": 17.05, "magnetic_order": "none", "dimensions_of_bonding": 3, "is_polar": false, "nearest_neighbours_Å": {"Zn–Ga": 2.57, "Zn–Zn": 2.57, "Ga–Ga": 2.96, "In–Ga": 3.14}, "neighbours": {"Zn1": "4 Zn (2 at 2.57 and 2 at 2.68 Å) and 4 Ga (2 at 2.68 and 2 at 2.77 Å)", "Zn2": "5 Ga at 2.57 to 3.18 Å, 3 Zn (2 at 2.57 and 1 at 2.62 Å) and 1 In at 3.22 Å", "In": "8 Ga (2 at 3.14 and 6 at 3.32 Å) and 6 Zn at 3.22 Å", "Ga1": "6 Ga at 2.96 Å, 6 Zn at 3.01 Å and 2 In at 3.14 Å", "Ga2": "7 Zn at 2.57 to 2.77 Å, 2 Ga at 2.96 and 3.09 Å and 1 In at 3.32 Å [1 more Zn at 3.18 Å]"}, "lowest_mixture_of_other_formulas": [{"formula": "Zn", "share_of_atoms": 0.575}, {"formula": "Ga", "share_of_atoms": 0.35}, {"formula": "ZnIn2", "space_group": "Fm-3m", "share_of_atoms": 0.075, "formation_energy_eV_per_atom": -0.011, "structure_is_from": "Alexandria"}], "energy_above_that_mixture_meV_per_atom": 139}, "notes_on_the_results": {"notes": ["No lower state came from starting with parallel spins."]}, "run_times": {"relaxation_and_ground_state": ["The learned potential PET-MAD, first guess at the structure, which DFT may not use (20 atoms): 14 s on 4 vCPUs (AMD EPYC).", "r²SCAN single point, 2 runs (20 atoms): 19 s (112 k-points, light settings) and 31 s (32 k-points, spin-polarised) on 4 vCPUs (Intel Xeon).", "r²SCAN single point, 2 runs (20 atoms, 112 k-points, spin-polarised, light settings): 9 to 16 s each on 16 vCPUs (Intel Xeon).", "r²SCAN relaxation, 2 runs (20 atoms): 27 s (135 k-points, 8 steps) and 47 s (392 k-points, 7 steps) on 16 vCPUs (Intel Xeon).", "r²SCAN single point with band energies (20 atoms, 135 k-points, bands at 105 k-points): 22 s on 16 vCPUs (Intel Xeon).", "Together these used 37 vCPU-minutes."]}}